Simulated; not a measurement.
{"formula": "Ta6Fe5Ru", "space_group": "Cmmm", "property": "electric field gradients and quadrupole couplings", "method": {"name": "r²SCAN", "program": "dft", "known_error": "In our tests on 74 crystals, none a known magnet or with a U, 83 quadrupole couplings lay typically 10% from the measured ones, but small ones can be far off, and in four salts with nearly degenerate d orbitals Fe's Mössbauer splittings were mostly 1.6 to 3 times too large."}, "notes": ["The gradients are for atoms at rest. Vzz is the tensor's principal value of largest size. A coupling is the size of eQVzz/h, for the isotope's tabulated quadrupole moment Q (Stone, IAEA, INDC(NDS)-0833, 2021). A site's number counts its element's sites in the structure's order.", "Spin–orbit coupling is left out, which can move the gradients at and beside Ta. In our tests it moved some heavy elements' by next to nothing, and Bi's in Bi₂Se₃ by over half.", "The gradients are those of the magnetic state, whose order, uneven filling of the orbitals or slight distortion can give a site a gradient or an asymmetry that the structure's symmetry forbids. Where it makes a site's atoms differ, the largest is given. An NQR line leaves out the hyperfine field of that order, which would split it.", "The remaining notes are on the crystal's structure and ground state.", "r²SCAN puts the magnetic metals Cr, Fe and Co too low in energy beside many of their compounds, so one that has been made can seem unstable, most of all where that element is among its competing phases.", "r²SCAN can give a metal moments that are too large, or that the real one lacks, and can choose the wrong order."], "structure": {"cell": {"a": 4.36, "b": 13.092, "c": 6.155}, "sites": [["Ta", "4k", 0, 0, 0.2446], ["Ta", "8n", 0, 0.3309, 0.2483], ["Fe", "2b", 0.5, 0, 0], ["Fe", "4i", 0, 0.1662, 0], ["Fe", "4j", 0, 0.1656, 0.5], ["Ru", "2c", 0.5, 0, 0.5]], "relaxed_in": "r²SCAN", "starting_structure": "a calculated one from the Alexandria database"}, "values": {"sites": {"Ta1": {"Vzz_1e21_V_per_m2": 1.47, "asymmetry": 0.42, "isotope": "181Ta", "quadrupole_coupling_size_MHz": 113, "highest_NQR_line_MHz": 23.7}, "Ta2": {"Vzz_1e21_V_per_m2": -1.67, "asymmetry": 0.55, "isotope": "181Ta", "quadrupole_coupling_size_MHz": 128, "highest_NQR_line_MHz": 26.5}, "Fe1": {"Vzz_1e21_V_per_m2": 1.43, "asymmetry": 0.26}, "Fe2": {"Vzz_1e21_V_per_m2": -0.31, "asymmetry": 0.8}, "Fe3": {"Vzz_1e21_V_per_m2": -0.4, "asymmetry": 0.08}, "Ru": {"Vzz_1e21_V_per_m2": -1.49, "asymmetry": 0.57, "Vzz_axis": "along b", "isotope": "101Ru", "quadrupole_coupling_size_MHz": 16.5, "highest_NQR_line_MHz": 4.7}}}, "ground_state": {"method": "r²SCAN", "program": "dft", "energy_above_hull_meV_per_atom": 46, "magnetic_order": "ferromagnetic"}, "notes_on_the_results": {"notes": ["By Löwdin's projections, Ru's d orbitals hold 7.31 electrons, and dxy + dx²−y² − (dxz + dyz)/2 − dz² is 0.00, with z along the axis of Vzz. These counts move charge from anions to cations, so they compare only between sites with like neighbours, and to about 0.03 electron. A positive imbalance makes Vzz more positive, but uneven p orbitals, which aren't counted, often outweigh it.", "At Ta1, Ta2, Fe1, Fe2 and Fe3, a coarser mesh of k-points may change the gradient by up to a quarter, or by 0.04 × 10²¹ V/m² where it is small."]}, "run_times": {"this_property": ["r²SCAN single point with electric field gradients, 2 runs (12 atoms, spin-polarised): 36 s (480 k-points) and 1.8 min (1,050 k-points) on 16 vCPUs.", "r²SCAN single point (12 atoms, 480 k-points, spin-polarised): 51 s on 16 vCPUs (Intel Xeon).", "Together these used 53 vCPU-minutes."]}}